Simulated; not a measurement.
{"material": "amorphous Dy₀.₆Ga₀.₄O₁.₅ on Si", "family": "amorphous insulators on silicon, germanium and other cubic channels", "design": {"channel": "Si", "host": "Dy", "guest": "Ga", "share": 0.4, "nitrogen": 0}, "what": "one periodic stack of amorphous Dy₀.₆Ga₀.₄O₁.₅ and Si(001), with two interfaces", "formula": "Dy29Ga19O88Si88", "method": "A stack is periodic, with two abrupt interfaces on Si(001), and has no native oxide, interlayer, hydrogen or fixed charge. The insulator has just enough extra anions to take the electrons of the faces' cut bonds. The insulator was melted and quenched between the faces by the learned potential PET-MAD, with every mass set to 25 u, under restraints that keep the channel whole, its back bonds free of anions, the anions apart and the film unpolarised. Then r²SCAN relaxed it for up to about eight steps at one k-point, with the channel's inner planes held, and lined up the two sides by the potentials at their atoms. The insulator's edges are medians over 6 cells of the glass alone, which PET-MAD quenched and r²SCAN relaxed. They are from PBE0 with 1/ε∞ of exact exchange, in one snapshot of PET-MAD's zero-point and 300 K vibrations. The channel's edges are HSE06's at r²SCAN's lattice, with the valence edge raised as spin–orbit coupling raises r²SCAN's. The code is our DFT code, but for the channel's lattice and spin–orbit shift and the glass's ε∞, which are VASP's.", "check_against_measurements": {"summary": "This method failed its check, against internal photoemission from one group on 12 channels and photoemission from seven groups on silicon. Between channels, a change in the insulator's conduction edge over the channel's valence edge was 0.68 eV off (root mean square), where 0.5 was allowed and predicting no change gives 0.70. A change of insulator was 0.69 eV off for electrons, against 0.64, and 0.87 for holes, against 0.92. Without silica, both were about twice as far off as predicting no change. Against internal photoemission, the conduction edges of insulators other than silica lay 0.5 eV too low on silicon, on average, and 0.5 eV too high on germanium. Barriers for holes were 0.7 eV too high on average, and Al₂O₃'s and HfO₂'s on silicon 0.9 to 2.3 eV too high. Nine of the alloy channels weren't compared, SiGe among them. The channel's gap, which the barrier for electrons subtracts, is unchecked, as are the density, the permittivity and the bonds.", "properties": {}}, "known_limit": "Where our DFT code holds a lanthanide's 4f shell in the core, it uses pslibrary's PAW files with an added f projector. That projector was set by agreement with VASP, so a repeat in VASP isn't wholly independent.", "caveats": ["The potential feels no long-range field, and it sets where the ions near the interface end up, and so the interface's dipole. Melting eight pairs again in r²SCAN moved their mean barriers by up to 0.7 eV, and the standard errors leave that out.", "A stack has a gap if r²SCAN gives it over 0.3 eV at its one k-point. The others are averaged in, and the mean is unsound if they are the majority.", "The learned potential treated Dy as Y. DFT has Dy with its 4f shell in the core, so the edges leave out any 4f levels.", "By our own rule, a cell is partly crystallised if its cations' strongest Bragg peak is over half a perfect crystal's. Glassy ones have 0.15 to 0.4 of it, and some lie between.", "The hybrid's gaps of these glasses can miss those of real films by about 2 eV either way. Silica's is 9.9 eV against a measured 8.9 (Afanas'ev and Stesmans, 2000)."], "against_photoemission": "This very pair wasn't compared. This design may miss by another amount.", "this_stack": {"electron_barrier_ev": 0.758, "hole_barrier_ev": 3.461, "r2scan_gap_at_one_k_point_ev": 1.188}, "mean_of_all_stacks": {"electron_barrier_ev": 1.11, "hole_barrier_ev": 3.107, "percent_with_a_gap": 90.0}, "partly_crystallised": false, "strongest_bragg_peak_of_the_cations": 0.259, "mean_atom_of_the_channel_faces": {"bonds_to_insulator_anions": 2.062, "bonds_to_insulator_cations": 0.0, "bonds_along_the_face": 0.0, "share_with_under_four_bonds": 0.0}, "largest_force_left_ev_angstrom": 0.083, "quench_ps": 14.4, "structure_from_learned_potential": {"lattice_angstrom": [[10.88, 0.0, 0.0], [0.0, 10.88, 0.0], [0.0, 0.0, 31.592]], "sites_fractional": [["Si", 0.0388, 0.0289, 0.4375], ["Si", 0.2446, 0.2386, 0.428], ["Si", 0.9884, 0.4664, 0.4322], ["Si", 0.2716, 0.7622, 0.434], ["Si", 0.4615, 0.9883, 0.4363], ["Si", 0.7703, 0.2655, 0.4311], ["Si", 0.5397, 0.5225, 0.4318], ["Si", 0.7409, 0.7355, 0.428], ["Si", 0.1274, 0.3716, 0.3858], ["Si", 0.3752, 0.1226, 0.3857], ["Si", 0.1284, 0.8746, 0.3919], ["Si", 0.3816, 0.6225, 0.391], ["Si", 0.6333, 0.3758, 0.3871], ["Si", 0.8828, 0.1204, 0.3917], ["Si", 0.6211, 0.883, 0.3925], ["Si", 0.8816, 0.6186, 0.3888], ["Si", 0.9984, 0.247, 0.3446], ["Si", 0.2479, 0.9973, 0.3445], ["Si", 0.0028, 0.7512, 0.3467], ["Si", 0.2531, 0.5024, 0.3456], ["Si", 0.5024, 0.2513, 0.3451], ["Si", 0.7505, 0.001, 0.3474], ["Si", 0.502, 0.7532, 0.3465], ["Si", 0.7543, 0.5016, 0.3437], ["Si", 0.125, 0.125, 0.3013], ["Si", 0.375, 0.375, 0.3013], ["Si", 0.125, 0.625, 0.3013], ["Si", 0.375, 0.875, 0.3013], ["Si", 0.625, 0.125, 0.3013], ["Si", 0.875, 0.375, 0.3013], ["Si", 0.625, 0.625, 0.3013], ["Si", 0.875, 0.875, 0.3013], ["Si", 0.0, 0.0, 0.2583], ["Si", 0.25, 0.25, 0.2583], ["Si", 0.0, 0.5, 0.2583], ["Si", 0.25, 0.75, 0.2583], ["Si", 0.5, 0.0, 0.2583], ["Si", 0.75, 0.25, 0.2583], ["Si", 0.5, 0.5, 0.2583], ["Si", 0.75, 0.75, 0.2583], ["Si", 0.125, 0.375, 0.2152], ["Si", 0.375, 0.125, 0.2152], ["Si", 0.125, 0.875, 0.2152], ["Si", 0.375, 0.625, 0.2152], ["Si", 0.625, 0.375, 0.2152], ["Si", 0.875, 0.125, 0.2152], ["Si", 0.625, 0.875, 0.2152], ["Si", 0.875, 0.625, 0.2152], ["Si", 0.0, 0.25, 0.1722], ["Si", 0.25, 0.0, 0.1722], ["Si", 0.0, 0.75, 0.1722], ["Si", 0.25, 0.5, 0.1722], ["Si", 0.5, 0.25, 0.1722], ["Si", 0.75, 0.0, 0.1722], ["Si", 0.5, 0.75, 0.1722], ["Si", 0.75, 0.5, 0.1722], ["Si", 0.125, 0.125, 0.1291], ["Si", 0.375, 0.375, 0.1291], ["Si", 0.125, 0.625, 0.1291], ["Si", 0.375, 0.875, 0.1291], ["Si", 0.625, 0.125, 0.1291], ["Si", 0.875, 0.375, 0.1291], ["Si", 0.625, 0.625, 0.1291], ["Si", 0.875, 0.875, 0.1291], ["Si", 0.0005, 0.9958, 0.0866], ["Si", 0.2513, 0.2505, 0.0868], ["Si", 0.9959, 0.5012, 0.0868], ["Si", 0.2548, 0.749, 0.0843], ["Si", 0.4991, 0.9964, 0.0846], ["Si", 0.7484, 0.2574, 0.0853], ["Si", 0.4978, 0.5034, 0.0832], ["Si", 0.7449, 0.7565, 0.086], ["Si", 0.1229, 0.375, 0.0455], ["Si", 0.3721, 0.1246, 0.043], ["Si", 0.1289, 0.8773, 0.0421], ["Si", 0.3818, 0.634, 0.0367], ["Si", 0.6323, 0.3884, 0.0387], ["Si", 0.8728, 0.1216, 0.0461], ["Si", 0.6197, 0.8697, 0.0389], ["Si", 0.8721, 0.6324, 0.0452], ["Si", 0.0122, 0.23, 0.0053], ["Si", 0.2227, 0.0281, 0.9984], ["Si", 0.0185, 0.7306, 0.0031], ["Si", 0.2224, 0.5165, 0.0012], ["Si", 0.5232, 0.2305, 0.0046], ["Si", 0.7309, 0.0233, 0.0011], ["Si", 0.528, 0.7451, 0.9789], ["Si", 0.7434, 0.5435, 0.9939], ["Ga", 0.9758, 0.8159, 0.5882], ["Ga", 0.7758, 0.8062, 0.6466], ["Dy", 0.2363, 0.8764, 0.7468], ["O", 0.8505, 0.9708, 0.7654], ["Dy", 0.5342, 0.2567, 0.5093], ["O", 0.0254, 0.4987, 0.6788], ["O", 0.091, 0.2373, 0.6287], ["O", 0.1477, 0.0183, 0.7885], ["O", 0.7887, 0.6377, 0.6422], ["O", 0.6276, 0.1285, 0.9901], ["O", 0.6717, 0.1836, 0.8929], ["O", 0.3851, 0.3672, 0.5497], ["O", 0.2554, 0.7222, 0.6976], ["Dy", 0.2544, 0.2069, 0.8835], ["Dy", 0.6957, 0.2092, 0.8087], ["Dy", 0.1259, 0.3232, 0.693], ["Ga", 0.5469, 0.457, 0.8438], ["O", 0.2223, 0.6924, 0.4769], ["O", 0.7545, 0.2047, 0.62], ["O", 0.4026, 0.5498, 0.837], ["Ga", 0.4465, 0.976, 0.8264], ["O", 0.0612, 0.2953, 0.8881], ["Ga", 0.4998, 0.8765, 0.6405], ["O", 0.1852, 0.9816, 0.6839], ["Dy", 0.6406, 0.956, 0.7443], ["O", 0.928, 0.2008, 0.686], ["O", 0.4889, 0.8323, 0.8597], ["O", 0.5204, 0.468, 0.4805], ["Dy", 0.2207, 0.829, 0.6393], ["O", 0.7793, 0.8637, 0.7008], ["O", 0.5314, 0.8727, 0.9486], ["O", 0.8004, 0.5648, 0.5171], ["O", 0.826, 0.5121, 0.9516], ["O", 0.6734, 0.3778, 0.548], ["Dy", 0.9976, 0.3523, 0.817], ["Dy", 0.6989, 0.403, 0.6182], ["Ga", 0.8589, 0.7868, 0.7606], ["O", 0.1412, 0.139, 0.4449], ["O", 0.511, 0.4421, 0.641], ["O", 0.227, 0.6825, 0.8916], ["O", 0.4879, 0.5634, 0.7474], ["O", 0.8153, 0.7923, 0.4673], ["Dy", 0.7629, 0.6043, 0.8892], ["O", 0.9064, 0.9201, 0.632], ["O", 0.767, 0.8068, 0.8949], ["O", 0.9697, 0.7747, 0.9571], ["O", 0.6493, 0.6509, 0.9736], ["O", 0.5467, 0.3491, 0.8003], ["Dy", 0.0863, 0.5255, 0.6057], ["O", 0.255, 0.6088, 0.5613], ["O", 0.9706, 0.9926, 0.8914], ["O", 0.5597, 0.6297, 0.5591], ["O", 0.3701, 0.9659, 0.6166], ["Dy", 0.4845, 0.7128, 0.7991], ["Ga", 0.183, 0.7506, 0.5319], ["O", 0.8778, 0.3665, 0.4476], ["O", 0.932, 0.1399, 0.5622], ["O", 0.7888, 0.0012, 0.952], ["O", 0.6503, 0.884, 0.6173], ["O", 0.4957, 0.9602, 0.6911], ["O", 0.7574, 0.4198, 0.6931], ["O", 0.2656, 0.9791, 0.953], ["O", 0.9496, 0.5344, 0.8728], ["O", 0.6365, 0.634, 0.4441], ["Ga", 0.9232, 0.2322, 0.6195], ["O", 0.4693, 0.0638, 0.4805], ["O", 0.0198, 0.6855, 0.5412], ["O", 0.6757, 0.76, 0.7701], ["O", 0.4061, 0.3307, 0.8822], ["Ga", 0.8647, 0.723, 0.5164], ["Ga", 0.1888, 0.1728, 0.7719], ["Ga", 0.8668, 0.5531, 0.6842], ["Ga", 0.193, 0.2472, 0.5817], ["O", 0.3455, 0.8199, 0.5436], ["O", 0.3327, 0.2256, 0.6181], ["Dy", 0.3607, 0.5324, 0.9073], ["O", 0.1039, 0.6099, 0.9882], ["Ga", 0.5538, 0.2923, 0.9115], ["O", 0.0297, 0.8175, 0.7316], ["O", 0.1173, 0.3776, 0.552], ["O", 0.0489, 0.4818, 0.4791], ["O", 0.0631, 0.7164, 0.6255], ["Dy", 0.9692, 0.9845, 0.8191], ["O", 0.5638, 0.1046, 0.5568], ["O", 0.052, 0.2626, 0.7569], ["O", 0.8356, 0.8453, 0.5562], ["O", 0.2562, 0.463, 0.6365], ["O", 0.8752, 0.6183, 0.7393], ["O", 0.2294, 0.4519, 0.953], ["O", 0.4274, 0.6778, 0.9461], ["Dy", 0.248, 0.4635, 0.5063], ["O", 0.6011, 0.4581, 0.9], ["O", 0.8849, 0.1759, 0.8366], ["Dy", 0.3313, 0.427, 0.7841], ["Ga", 0.0556, 0.0435, 0.5375], ["O", 0.3682, 0.8724, 0.4472], ["Dy", 0.0208, 0.4565, 0.9324], ["O", 0.2376, 0.7201, 0.7883], ["Dy", 0.8888, 0.1728, 0.906], ["O", 0.3483, 0.0334, 0.8685], ["Dy", 0.6309, 0.9541, 0.8951], ["O", 0.3145, 0.3095, 0.466], ["Dy", 0.352, 0.0982, 0.6713], ["Dy", 0.3849, 0.0143, 0.5476], ["O", 0.6613, 0.5775, 0.8279], ["Dy", 0.1005, 0.664, 0.8382], ["O", 0.8164, 0.3617, 0.7764], ["Dy", 0.9023, 0.3866, 0.526], ["O", 0.2076, 0.1207, 0.5439], ["O", 0.4158, 0.725, 0.6308], ["O", 0.9498, 0.7811, 0.8149], ["O", 0.9428, 0.2865, 0.9637], ["O", 0.6079, 0.0292, 0.8221], ["Dy", 0.3405, 0.8437, 0.911], ["O", 0.0085, 0.986, 0.4856], ["O", 0.1172, 0.1338, 0.9867], ["Ga", 0.3877, 0.3857, 0.6073], ["O", 0.1147, 0.8986, 0.5656], ["Ga", 0.8112, 0.2725, 0.7218], ["Ga", 0.4111, 0.6844, 0.5716], ["Ga", 0.6333, 0.5289, 0.5226], ["Dy", 0.693, 0.5281, 0.7604], ["Dy", 0.9551, 0.982, 0.6987], ["O", 0.2873, 0.2075, 0.7259], ["O", 0.7079, 0.2274, 0.4751], ["O", 0.6947, 0.1602, 0.7406], ["Dy", 0.7403, 0.0372, 0.5787], ["O", 0.904, 0.4034, 0.5978], ["O", 0.4299, 0.9062, 0.7742], ["O", 0.2353, 0.2663, 0.8181], ["O", 0.4663, 0.2786, 0.9601], ["Ga", 0.8917, 0.8817, 0.9249], ["Dy", 0.3862, 0.5662, 0.6834], ["O", 0.2494, 0.47, 0.7239], ["O", 0.117, 0.5042, 0.7976], ["Dy", 0.1055, 0.6185, 0.7348]]}, "structure_after_r2scan": {"lattice_angstrom": [[10.88, 0.0, 0.0], [0.0, 10.88, 0.0], [0.0, 0.0, 31.592]], "sites_fractional": [["Si", 0.0353, 0.0294, 0.4364], ["Si", 0.2412, 0.2385, 0.4276], ["Si", 0.9823, 0.468, 0.4293], ["Si", 0.268, 0.7631, 0.4325], ["Si", 0.4586, 0.9867, 0.4347], ["Si", 0.7641, 0.2669, 0.4308], ["Si", 0.5326, 0.5225, 0.4316], ["Si", 0.7349, 0.7334, 0.4275], ["Si", 0.1251, 0.372, 0.3852], ["Si", 0.3723, 0.1224, 0.3855], ["Si", 0.1247, 0.8753, 0.3915], ["Si", 0.3776, 0.6225, 0.3904], ["Si", 0.6277, 0.3758, 0.3871], ["Si", 0.8781, 0.1206, 0.3922], ["Si", 0.6182, 0.8825, 0.3923], ["Si", 0.8767, 0.6202, 0.3881], ["Si", 0.9963, 0.2453, 0.3446], ["Si", 0.2463, 0.9964, 0.3441], ["Si", 0.001, 0.7506, 0.3461], ["Si", 0.2516, 0.5016, 0.345], ["Si", 0.5003, 0.2498, 0.3446], ["Si", 0.7491, 0.9999, 0.3471], ["Si", 0.5008, 0.7525, 0.3461], ["Si", 0.7516, 0.4998, 0.3435], ["Si", 0.125, 0.125, 0.3013], ["Si", 0.375, 0.375, 0.3013], ["Si", 0.125, 0.625, 0.3013], ["Si", 0.375, 0.875, 0.3013], ["Si", 0.625, 0.125, 0.3013], ["Si", 0.875, 0.375, 0.3013], ["Si", 0.625, 0.625, 0.3013], ["Si", 0.875, 0.875, 0.3013], ["Si", 0.0, 0.0, 0.2583], ["Si", 0.25, 0.25, 0.2583], ["Si", 0.0, 0.5, 0.2583], ["Si", 0.25, 0.75, 0.2583], ["Si", 0.5, 0.0, 0.2583], ["Si", 0.75, 0.25, 0.2583], ["Si", 0.5, 0.5, 0.2583], ["Si", 0.75, 0.75, 0.2583], ["Si", 0.125, 0.375, 0.2152], ["Si", 0.375, 0.125, 0.2152], ["Si", 0.125, 0.875, 0.2152], ["Si", 0.375, 0.625, 0.2152], ["Si", 0.625, 0.375, 0.2152], ["Si", 0.875, 0.125, 0.2152], ["Si", 0.625, 0.875, 0.2152], ["Si", 0.875, 0.625, 0.2152], ["Si", 0.0, 0.25, 0.1722], ["Si", 0.25, 0.0, 0.1722], ["Si", 0.0, 0.75, 0.1722], ["Si", 0.25, 0.5, 0.1722], ["Si", 0.5, 0.25, 0.1722], ["Si", 0.75, 0.0, 0.1722], ["Si", 0.5, 0.75, 0.1722], ["Si", 0.75, 0.5, 0.1722], ["Si", 0.125, 0.125, 0.1291], ["Si", 0.375, 0.375, 0.1291], ["Si", 0.125, 0.625, 0.1291], ["Si", 0.375, 0.875, 0.1291], ["Si", 0.625, 0.125, 0.1291], ["Si", 0.875, 0.375, 0.1291], ["Si", 0.625, 0.625, 0.1291], ["Si", 0.875, 0.875, 0.1291], ["Si", 0.0009, 0.9952, 0.0865], ["Si", 0.2519, 0.2493, 0.0865], ["Si", 0.9963, 0.5008, 0.0867], ["Si", 0.2552, 0.7475, 0.0838], ["Si", 0.5003, 0.9958, 0.0842], ["Si", 0.7489, 0.2569, 0.0852], ["Si", 0.4978, 0.5036, 0.083], ["Si", 0.7452, 0.7564, 0.0858], ["Si", 0.1219, 0.3732, 0.0452], ["Si", 0.3732, 0.1242, 0.0422], ["Si", 0.1288, 0.8761, 0.0415], ["Si", 0.3815, 0.6318, 0.0353], ["Si", 0.6328, 0.3881, 0.0384], ["Si", 0.8738, 0.1223, 0.0458], ["Si", 0.6214, 0.8695, 0.0376], ["Si", 0.8719, 0.6314, 0.0448], ["Si", 0.0135, 0.2283, 0.0047], ["Si", 0.2241, 0.0267, 0.998], ["Si", 0.0179, 0.7287, 0.0024], ["Si", 0.2207, 0.5135, 0.0009], ["Si", 0.5236, 0.2315, 0.0037], ["Si", 0.7313, 0.0255, 0.0012], ["Si", 0.5268, 0.7433, 0.9804], ["Si", 0.7434, 0.5422, 0.9938], ["Ga", 0.9701, 0.8135, 0.587], ["Ga", 0.7701, 0.807, 0.6453], ["Dy", 0.233, 0.875, 0.7457], ["O", 0.8459, 0.9677, 0.7651], ["Dy", 0.5238, 0.2546, 0.5077], ["O", 0.0211, 0.4984, 0.6774], ["O", 0.0872, 0.2622, 0.6222], ["O", 0.1366, 0.0207, 0.7839], ["O", 0.7797, 0.6378, 0.643], ["O", 0.6283, 0.1299, 0.9885], ["O", 0.6731, 0.1816, 0.8909], ["O", 0.3536, 0.3533, 0.5527], ["O", 0.2486, 0.7226, 0.6968], ["Dy", 0.2546, 0.2061, 0.8809], ["Dy", 0.6968, 0.2062, 0.8067], ["Dy", 0.1298, 0.3252, 0.6886], ["Ga", 0.5452, 0.4549, 0.8431], ["O", 0.2167, 0.6924, 0.4754], ["O", 0.752, 0.2048, 0.618], ["O", 0.4034, 0.5509, 0.8363], ["Ga", 0.4444, 0.9734, 0.8256], ["O", 0.061, 0.292, 0.8863], ["Ga", 0.4939, 0.8753, 0.639], ["O", 0.179, 0.9791, 0.682], ["Dy", 0.637, 0.9558, 0.743], ["O", 0.932, 0.2006, 0.683], ["O", 0.4912, 0.8343, 0.8598], ["O", 0.5068, 0.4692, 0.4806], ["Dy", 0.2149, 0.8262, 0.638], ["O", 0.7712, 0.8686, 0.699], ["O", 0.53, 0.8717, 0.9481], ["O", 0.7901, 0.562, 0.5171], ["O", 0.8258, 0.5089, 0.9513], ["O", 0.6471, 0.3766, 0.5493], ["Dy", 0.9962, 0.3511, 0.8162], ["Dy", 0.6935, 0.4016, 0.617], ["Ga", 0.8562, 0.7841, 0.7604], ["O", 0.1365, 0.1401, 0.4446], ["O", 0.507, 0.4433, 0.6415], ["O", 0.2292, 0.6799, 0.8903], ["O", 0.4855, 0.566, 0.7473], ["O", 0.8078, 0.7913, 0.4671], ["Dy", 0.7622, 0.6024, 0.8897], ["O", 0.9035, 0.9164, 0.6313], ["O", 0.7655, 0.8061, 0.8946], ["O", 0.9693, 0.7699, 0.9556], ["O", 0.6487, 0.6473, 0.9729], ["O", 0.5564, 0.3532, 0.798], ["Dy", 0.0793, 0.5204, 0.6042], ["O", 0.2461, 0.6063, 0.5596], ["O", 0.9662, 0.9897, 0.8901], ["O", 0.5492, 0.6281, 0.5587], ["O", 0.3654, 0.9649, 0.6147], ["Dy", 0.497, 0.7119, 0.7995], ["Ga", 0.1741, 0.7491, 0.5303], ["O", 0.8736, 0.3677, 0.4459], ["O", 0.9271, 0.1355, 0.5614], ["O", 0.7891, 0.001, 0.9518], ["O", 0.6448, 0.8865, 0.6161], ["O", 0.4893, 0.9532, 0.6907], ["O", 0.7556, 0.4164, 0.6922], ["O", 0.2668, 0.9776, 0.9524], ["O", 0.9463, 0.5293, 0.8719], ["O", 0.6312, 0.6319, 0.4445], ["Ga", 0.921, 0.2349, 0.6155], ["O", 0.4668, 0.0626, 0.4791], ["O", 0.0114, 0.6821, 0.5397], ["O", 0.6758, 0.7615, 0.7694], ["O", 0.41, 0.3282, 0.8791], ["Ga", 0.856, 0.7207, 0.5159], ["Ga", 0.1807, 0.1759, 0.769], ["Ga", 0.8625, 0.5519, 0.6835], ["Ga", 0.2005, 0.2588, 0.5763], ["O", 0.3377, 0.8172, 0.5423], ["O", 0.3227, 0.2286, 0.6228], ["Dy", 0.3599, 0.5324, 0.9075], ["O", 0.1034, 0.608, 0.9874], ["Ga", 0.5563, 0.2907, 0.9105], ["O", 0.0218, 0.8152, 0.7298], ["O", 0.1042, 0.3824, 0.5469], ["O", 0.042, 0.4873, 0.4762], ["O", 0.0578, 0.7127, 0.6236], ["Dy", 0.9662, 0.9815, 0.8181], ["O", 0.556, 0.1041, 0.5559], ["O", 0.0498, 0.2735, 0.7539], ["O", 0.828, 0.8424, 0.5559], ["O", 0.2519, 0.4701, 0.6368], ["O", 0.8699, 0.6148, 0.7391], ["O", 0.2283, 0.45, 0.9522], ["O", 0.429, 0.6768, 0.9447], ["Dy", 0.2367, 0.4681, 0.503], ["O", 0.6057, 0.4543, 0.8984], ["O", 0.8848, 0.1728, 0.8349], ["Dy", 0.3225, 0.433, 0.7842], ["Ga", 0.0527, 0.0433, 0.5366], ["O", 0.3643, 0.8723, 0.4471], ["Dy", 0.0199, 0.4518, 0.9322], ["O", 0.2177, 0.7207, 0.7864], ["Dy", 0.8884, 0.1696, 0.9049], ["O", 0.338, 0.0293, 0.8654], ["Dy", 0.6306, 0.9517, 0.896], ["O", 0.3102, 0.3071, 0.4669], ["Dy", 0.3473, 0.0929, 0.671], ["Dy", 0.3788, 0.0105, 0.5453], ["O", 0.6591, 0.579, 0.8273], ["Dy", 0.0957, 0.6622, 0.8387], ["O", 0.8175, 0.3589, 0.7755], ["Dy", 0.9023, 0.3917, 0.5229], ["O", 0.2045, 0.1195, 0.5435], ["O", 0.4079, 0.7245, 0.6299], ["O", 0.9454, 0.7778, 0.8144], ["O", 0.9449, 0.2821, 0.9621], ["O", 0.6031, 0.03, 0.8191], ["Dy", 0.3421, 0.8412, 0.911], ["O", 0.006, 0.9852, 0.4846], ["O", 0.1181, 0.1318, 0.9861], ["Ga", 0.3817, 0.3848, 0.61], ["O", 0.1083, 0.8956, 0.5638], ["Ga", 0.8165, 0.2708, 0.7199], ["Ga", 0.4007, 0.6822, 0.5708], ["Ga", 0.6229, 0.5272, 0.5222], ["Dy", 0.6893, 0.518, 0.7601], ["Dy", 0.9491, 0.9807, 0.6978], ["O", 0.2818, 0.2056, 0.7238], ["O", 0.7021, 0.2338, 0.4758], ["O", 0.6983, 0.1584, 0.7384], ["Dy", 0.7339, 0.0378, 0.5771], ["O", 0.8934, 0.4073, 0.5945], ["O", 0.4257, 0.8986, 0.7742], ["O", 0.2318, 0.2654, 0.8159], ["O", 0.4679, 0.2806, 0.9588], ["Ga", 0.8898, 0.8805, 0.9252], ["Dy", 0.3832, 0.5697, 0.6838], ["O", 0.2465, 0.4722, 0.7231], ["O", 0.1203, 0.5022, 0.7985], ["Dy", 0.1004, 0.6184, 0.7347]]}, "definitions": "The barrier for holes is the channel's valence edge less the insulator's, and that for electrons is the insulator's conduction edge less the channel's. By our own rule, the glass's valence edge passes over one filled level for every 20 anions, which in oxides usually puts it 0.2 to 0.7 eV under the highest, and with nitrogen can put it further. Its conduction edge passes over up to as many empty levels that are spread over fewer than ten atoms.", "run_times": ["r²SCAN and HSE06 on the channel's crystal in our DFT code (8 atoms): 26 s on 16 vCPUs (Intel Xeon).", "melt, quench and vibrations of the glass with PET-MAD, 6 runs (105 atoms): 1,174 to 2,427 s each on 4 vCPUs (AMD EPYC, Intel Xeon).", "r²SCAN relaxation of the glass in our DFT code, 6 runs (105 atoms): 135 to 325 s each on 16 vCPUs (AMD EPYC, Intel Xeon).", "levels of the glass in our DFT code, once with HSE06 and twice with dielectric-dependent PBE0, 6 runs (105 atoms): 336 to 485 s each on 16 vCPUs (AMD EPYC, Intel Xeon).", "melt and quench of the insulator on the channel with PET-MAD, 10 runs (224 atoms): 1,111 to 2,996 s each on 16 vCPUs (AMD EPYC).", "r²SCAN relaxation of the stack in our DFT code, 10 runs (224 atoms): 106 to 343 s each on 16 vCPUs (AMD EPYC, Intel Xeon)."]}